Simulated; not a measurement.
{"formula": "Na3Ce2NpTe6", "space_group": "C2/m", "property": "Bader charges", "method": {"name": "r²SCAN+rVV10, with Bader's analysis of the density", "program": "our DFT code", "known_error": "In our tests on over 100 crystals, our DFT code's and VASP's mean charges of an element differed by 0.01 e in the median, and by about 0.3 e at most, in perchlorates, where our DFT code's match a calculation with all the electrons."}, "notes": ["A Bader charge is not an oxidation state: in a salt it's usually smaller, and in an alloy it also counts how the atoms share the space.", "Our own script averages the atoms' charges, and gives any maximum of the density on a bond between two like atoms of a non-metal or metalloid to those atoms.", "The values leave out spin–orbit coupling.", "The remaining notes are on the crystal's structure and ground state.", "r²SCAN leaves the 4f electron of trivalent Ce at the Fermi level, which can make an insulator a metal. A partly filled 4f shell has several states in r²SCAN, and a calculation can end in one that is up to 0.1 eV per atom above the lowest.", "A partly filled 5f shell has several states in r²SCAN, and a calculation can end in one that is up to 0.1 eV per atom above the lowest, with another gap and another ranking of the magnetic orders.", "The ground state's moments on neptunium are the spins alone, without the orbital moments that spin–orbit coupling brings. The real moments on neptunium, and their order, may be quite different, or they may vanish.", "r²SCAN+rVV10 can choose the wrong magnetic order, or give one to a crystal that really has none."], "caution": "The crystal's structure or ground state is in some doubt; see the notes after the results.", "structure": {"cell": {"a": 7.889, "b": 13.68, "c": 7.847, "beta": 109.63}, "sites": [["Na", "2a", 0, 0, 0], ["Na", "4g", 0, 0.3326, 0], ["Ce", "4h", 0, 0.1667, 0.5], ["Np", "2d", 0, 0.5, 0.5], ["Te", "4i", 0.2507, 0, 0.743], ["Te", "8j", 0.246, 0.3346, 0.7429]], "relaxed_in": "r²SCAN+rVV10", "starting_structure": "a calculated one from the Alexandria database"}, "values": {"mean_charges_e": {"Na": 0.86, "Ce": 1.7, "Np": 1.69, "Te": -1.28}, "mean_basin_volumes_Å3": {"Na": 10.3, "Ce": 22.8, "Np": 24.0, "Te": 49.8}}, "ground_state": {"method": "r²SCAN+rVV10", "program": "our DFT code", "energy_above_hull_meV_per_atom": 0, "magnetic_order": "ferromagnetic", "kind_of_order_is_decided_in_this_method": false}, "notes_on_the_results": {"notes": ["The remaining notes are on the crystal's structure and ground state.", "The magnetic order is undecided, since the lowest states are too close to rank with confidence.", "The gap depends on the order: in r²SCAN+rVV10 and on the same k-points, another state, with opposed spins and no net moment, has a gap that is 0.10 eV wider.", "Beside the open 4f shell of trivalent Ce, the gap in r²SCAN+rVV10 usually opens at the 4f levels, and one of this size was typically a third of HSE06's in our tests."]}, "run_times": {"this_property": ["Our DFT code, r²SCAN+rVV10 single point with Bader charges (12 atoms, 96 k-points, spin-polarised): 2.0 min on 16 vCPUs (Intel Xeon)."]}}